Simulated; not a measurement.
{"formula": "ScMgZn", "space_group": "P6_3/mmc", "property": "Bader charges", "method": {"name": "r²SCAN, with Bader's analysis of the density", "program": "our DFT code", "known_error": "In our tests on over 100 crystals, our DFT code's and VASP's mean charges of an element differed by 0.01 e in the median, and by about 0.3 e at most, in perchlorates, where our DFT code's match a calculation with all the electrons."}, "notes": ["A Bader charge is not an oxidation state: in a salt it's usually smaller, and in an alloy it also counts how the atoms share the space.", "Our own script averages the atoms' charges, and gives any maximum of the density on a bond between two like atoms of a non-metal or metalloid to those atoms.", "Electrons between the atoms, as in an electride, count as an atom's unless the density has a maximum there."], "caution": "The crystal's structure or ground state is in some doubt; see the notes after the results.", "structure": {"cell": {"a": 4.779, "c": 5.835}, "sites": [["Sc", "2c", "1/3", "2/3", 0.25], ["Mg", "2a", 0, 0, 0], ["Zn", "2d", "1/3", "2/3", 0.75]], "relaxed_in": "r²SCAN", "starting_structure": "a calculated one from the Alexandria database"}, "values": {"mean_charges_e": {"Sc": 1.34, "Mg": 1.36, "Zn": -2.7}, "mean_basin_volumes_Å3": {"Sc": 13.4, "Mg": 7.7, "Zn": 36.6}}, "ground_state": {"method": "r²SCAN", "program": "our DFT code", "energy_above_hull_meV_per_atom": 7, "magnetic_order": "none"}, "notes_on_the_results": {"notes": ["The remaining notes are on the crystal's structure and ground state.", "Learned potentials relaxed some other structures of this formula and put them higher, and DFT didn't calculate them, so one may still be lower."]}, "run_times": {"this_property": ["Our DFT code, r²SCAN single point with Bader charges (6 atoms, 1,089 k-points): 12 s on 4 vCPUs (AMD EPYC)."]}}